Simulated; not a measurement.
{"formula": "BSe", "space_group": "R-3m", "property": "lattice thermal conductivity", "of": {"temperature_K": 300}, "method": {"name": "the phonons' Boltzmann equation with three-phonon, four-phonon and isotope scattering, and wave-like tunnelling between branches, on forces from r²SCAN+rVV10", "program": "The DFT code, phono3py 4.13 and FourPhonon 1.3, with our own scripts for the force constants", "known_error": "In our test of r²SCAN+rVV10 near 300 K on 14 crystals of layers or chains, and none of molecules, it was typically a factor of 1.4 from the measured value, and mostly too high."}, "notes": ["The conductivity is a mean over directions, for the perfect lattice as it is at 0 K, whether or not that survives to this temperature.", "The force constants were fitted to the forces in 108 randomly displaced supercells, with Born charges found by perturbation theory with r²SCAN.", "The strongest bonds set the cubic forces' share, which says little of a loosely held atom.", "The carriers' medians are weighted by the heat that each mode carries, and that of the free path needn't be the product of the other two. These medians follow whichever modes still carry the heat, so more scattering can raise them.", "Branches are counted from the lowest at each wavevector.", "The phonons' mesh has 3,969 wavevectors, and a listed mode's share of the heat is that of all its equivalent wavevectors together. The modes nearest Γ also stand for the longer waves that the mesh misses, so their shares, and those of the lowest frequencies, depend on the mesh.", "The grains' walls are taken to scatter every phonon.", "Wavevectors q are in the reciprocal axes of the conventional cell.", "The remaining notes are on the crystal's structure and ground state.", "The gap in r²SCAN+rVV10 is typically 20 to 30% too narrow, by our tests."], "caution": "Some of these results are doubtful; see the notes after them.", "values": {"conductivity_W_per_m_K": 78, "conductivity_by_axis_W_per_m_K": null, "isotopically_pure_conductivity_W_per_m_K": 160, "conductivity_in_100_nm_grains_W_per_m_K": 31, "frequency_below_which_heat_is_carried_in_100_nm_grains_cm-1": {"50%": 139, "90%": 212}, "percent_of_heat_by_the_lowest_three_branches_in_100_nm_grains": 72, "lattice_thermal_diffusivity_mm2_per_s": 43, "isochoric_heat_capacity_MJ_per_m3_K": 1.83, "heat_carriers": {"median_free_path_nm": 160, "median_speed_km_per_s": 3.3, "median_lifetime_ps": 41, "percent_of_heat_capacity_that_carries_half_the_heat": 5.2}, "frequency_below_which_heat_is_carried_cm-1": {"50%": 112, "90%": 196}, "percent_of_heat_by_frequency_cm-1": {"0 to 50": 20, "50 to 75": 11, "75 to 100": 11, "100 to 125": 16, "125 to 150": 15, "150 to 175": 11, "175 to 200": 8, "200 to 225": 6, "over 225": 3}, "percent_of_heat_by_branch": {"1": 24, "2": 27, "3": 32, "4": 6, "5": 7, "6": 4, "7 to 12": 1}, "modes_that_carry_the_most_heat": [{"branch": 3, "at": "q = (1/21, 0, 0)", "equivalent_wavevectors": 6, "frequency_cm-1": 41, "speed_km_per_s": 7.2, "lifetime_ps": 150, "percent_of_heat": 2.0}, {"branch": 3, "at": "q = (0, 1/21, 1/3)", "equivalent_wavevectors": 6, "frequency_cm-1": 42, "speed_km_per_s": 7.0, "lifetime_ps": 150, "percent_of_heat": 1.6}, {"branch": 3, "at": "q = (1/21, 0, 1/3)", "equivalent_wavevectors": 6, "frequency_cm-1": 42, "speed_km_per_s": 7.0, "lifetime_ps": 140, "percent_of_heat": 1.5}, {"branch": 2, "at": "q = (1/21, 0, 0)", "equivalent_wavevectors": 6, "frequency_cm-1": 26, "speed_km_per_s": 4.5, "lifetime_ps": 210, "percent_of_heat": 1.1}, {"branch": 3, "at": "q = (0, 1/21, 2/3)", "equivalent_wavevectors": 6, "frequency_cm-1": 44, "speed_km_per_s": 6.5, "lifetime_ps": 120, "percent_of_heat": 0.9}, {"branch": 3, "at": "q = (1/21, 0, 2/3)", "equivalent_wavevectors": 6, "frequency_cm-1": 45, "speed_km_per_s": 6.5, "lifetime_ps": 110, "percent_of_heat": 0.8}, {"branch": 2, "at": "q = (1/21, 0, 1/3)", "equivalent_wavevectors": 6, "frequency_cm-1": 26, "speed_km_per_s": 4.3, "lifetime_ps": 200, "percent_of_heat": 0.8}, {"branch": 2, "at": "q = (0, 1/21, 1/3)", "equivalent_wavevectors": 6, "frequency_cm-1": 28, "speed_km_per_s": 4.3, "lifetime_ps": 190, "percent_of_heat": 0.8}], "heat_capacity_weighted_anharmonic_linewidth_percent_of_frequency": 0.15, "cubic_forces_at_classical_thermal_displacements_percent_of_harmonic": 12, "four_phonon_percent_of_heat_carrying_phonons_scattering": 3, "tunnelling_percent_of_conductivity": 0}, "structure": {"cell": {"a": 3.255, "c": 21.233}, "sites": [["B", "6c", 0, 0, 0.0396], ["Se", "6c", 0, 0, 0.2504]], "relaxed_in": "r²SCAN+rVV10", "starting_structure": "a calculated one from the Open Quantum Materials Database"}, "ground_state": {"method": "r²SCAN+rVV10", "program": "dft", "energy_above_hull_meV_per_atom": 12, "magnetic_order": "none"}, "notes_on_the_results": {"notes": ["The values by direction aren't settled, since the mesh of phonons is too coarse for them.", "The conductivity would be 4% higher without four-phonon scattering, and 13% lower in the relaxation-time approximation.", "Our own correction for the longest sound waves, which phono3py's mesh samples poorly, gives 4% of the conductivity.", "By the fitted force constants, the lowest optical mode at Γ is 132 cm⁻¹, moving the atoms mostly perpendicular to c, with 94% of its kinetic energy on Se; and the lowest mode of the waves that double the cell, at q = (0, 0, 3/2), is 24 cm⁻¹, moving the atoms mostly perpendicular to c, with 88% of its kinetic energy on Se and 12% on B. Under 40 cm⁻¹ the fit can be off by tens of cm⁻¹, and can hide a weak instability. A mode can be low because its atoms are heavy, so these shares needn't show which atom is held most loosely.", "A separate calculation of its harmonic spectrum, by frozen waves, found no imaginary mode at its own wavevectors.", "The remaining notes are on the crystal's structure and ground state.", "The crystal lies 12 meV per atom above another structure of this formula, one from our own calculations in space group C2/m."]}, "run_times": {"this_property": ["Drawing of randomly displaced supercells: 1 s on 4 vCPUs (AMD EPYC).", "r²SCAN+rVV10 single point, 32 runs: from 5 s (32 atoms, 12 k-points) to 17 s (32 atoms, 36 k-points) on 16 vCPUs (AMD EPYC), summing to 4.3 min.", "r²SCAN+rVV10 single point, 80 runs: from 8 s (20 atoms, 12 k-points) to 19 s (24 atoms, 20 k-points) on 4 vCPUs (AMD EPYC), summing to 17 min.", "r²SCAN DFPT permittivity and Born charges with their ground state (4 atoms, 196 k-points, further k-points of its own for the field's response): 28 s on 4 vCPUs (AMD EPYC).", "phono3py and FourPhonon, phonon Boltzmann transport with three-phonon scattering and randomly sampled four-phonon processes, after a fit of force constants to given forces (4 atoms, 3,969 three-phonon q-points): 4.9 min on 16 vCPUs (AMD EPYC).", "Together these used 3.7 vCPU-hours."]}}